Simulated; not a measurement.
{"formula": "Ca3Si2O7", "space_group": "P2_1/c", "property": "relaxed structure and formation energy", "method": {"name": "r²SCAN", "program": "dft", "known_error": "On oxides and halides in our tests, it missed measured formation enthalpies by 0.07 eV per atom and volumes by 1% on average. Its competing phases and elements may have used one too. Put on one zero, their energies agreed within 0.13 meV per atom in nine of ten, but about one magnetic run in fifty ended in another state."}, "notes": ["A learned potential took the relaxation's first steps, and DFT finished it. No distortion of lower symmetry was looked for, except any that an order of spins or orbitals brings, so the crystal may be unstable against one.", "The hull is built from a list of measured and predicted phases of these elements, in the same method. Most of those were relaxed by a learned potential and then loosely by DFT, which in a few left the potential's cell as it was.", "A label such as Ca1 counts that element's sites, in the structure's order.", "The formation energy is relative to fcc Ca, diamond Si and O₂ molecules.", "The gap in r²SCAN is typically 20 to 30% too narrow, by our tests."], "values": {"formation_energy_eV_per_atom": -3.302, "energy_above_hull_meV_per_atom": 5, "cohesive_energy_eV_per_atom": 6.26, "band_gap_eV": 5.09, "gap_is_direct": true, "least_direct_gap_eV": 5.09, "density_g_per_cm3": 2.98, "volume_Å3_per_atom": 13.38, "magnetic_order": "none", "dimensions_of_bonding": 3, "is_polar": false, "nearest_neighbours_Å": {"Si–O": 1.61, "Ca–O": 2.27}, "neighbours": {"Ca1": "7 O at 2.27 to 2.57 Å", "Ca2": "7 O at 2.28 to 2.60 Å", "Ca3": "7 O at 2.28 to 2.93 Å", "Si1 and Si2": "4 O at 1.61 to 1.68 Å [SiO₄ tetrahedron, angles 100 to 119°]", "O1, O5, O6 and O7": "1 Si at 1.61 to 1.62 Å and 3 Ca at 2.27 to 2.52 Å", "O2": "1 Si at 1.63 Å and 4 Ca at 2.56 to 2.93 Å", "O3": "1 Si at 1.61 Å and 3 Ca (1 at 2.28, 1 at 2.30 and 1 at 2.60 Å)", "O4": "2 Si at 1.67 and 1.68 Å (136° apart) and 2 Ca at 2.54 and 2.56 Å"}, "shortest_distances_of_other_pairs_Å": {"Ca–Si": 3.0, "Si–Si": 3.1, "Ca–Ca": 3.37}, "lowest_mixture_of_other_formulas": [{"formula": "Ca8Si5O18", "space_group": "Pbcn", "share_of_atoms": 0.861, "formation_energy_eV_per_atom": -3.312, "structure_is_from": "the Materials Project"}, {"formula": "CaSiO3", "space_group": "P-1", "share_of_atoms": 0.139, "formation_energy_eV_per_atom": -3.277, "structure_is_from": "the Materials Project"}], "energy_above_that_mixture_meV_per_atom": 5}, "measured": ["Measured at an unlisted temperature: a = 7.858 Å, b = 8.885 Å, c = 10.557 Å and β = 119.59° (Saburi et al., Mineralogical Journal, 1976; COD 9012094). The relaxed volume is 0.2% larger. In the measured cell, the relaxed fractional coordinates put every atom within 0.02 Å of its measured place.", "Measured: density 3 g/cm³ (rankinite, calculated from X-ray cell).", "Measured: density 2.988 g/cm³ (298 K).", "Measured: density 2.96 g/cm³ (rankinite).", "Measured: formation enthalpy -941.7 kcal/mol, or -3.403 eV/atom (rankinite, 298 K).", "Measured: formation enthalpy -946.7 kcal/mol (rankinite, 298 K).", "Measured: volume 13.35 Å³/atom (diffraction)."], "structure": {"cell": {"a": 7.858, "b": 8.89, "c": 10.559, "beta": 119.5}, "sites": [["Ca", "4e", 0.2094, 0.0751, 0.1684], ["Ca", "4e", 0.2849, 0.093, 0.8412], ["Ca", "4e", 0.2896, 0.5587, 0.0089], ["Si", "4e", 0.016, 0.2155, 0.4102], ["Si", "4e", 0.4325, 0.734, 0.296], ["O", "4e", 0.0266, 0.1036, 0.9015], ["O", "4e", 0.0671, 0.1629, 0.5729], ["O", "4e", 0.1567, 0.1415, 0.3568], ["O", "4e", 0.21, 0.6543, 0.2029], ["O", "4e", 0.4214, 0.602, 0.8571], ["O", "4e", 0.451, 0.1021, 0.089], ["O", "4e", 0.4924, 0.2392, 0.3217]], "relaxed_in": "r²SCAN", "before_relaxation": {"source": "a measured one from the Crystallography Open Database", "space_group": "P2_1/c", "cell": {"a": 7.858, "b": 8.885, "c": 10.557, "beta": 119.59}, "sites": [["Ca", "4e", 0.2093, 0.0742, 0.1683], ["Ca", "4e", 0.2849, 0.0926, 0.8408], ["Ca", "4e", 0.2896, 0.5587, 0.0087], ["Si", "4e", 0.0157, 0.215, 0.4095], ["Si", "4e", 0.4321, 0.734, 0.296], ["O", "4e", 0.0263, 0.1051, 0.901], ["O", "4e", 0.0679, 0.1624, 0.5718], ["O", "4e", 0.1538, 0.141, 0.3557], ["O", "4e", 0.2098, 0.6552, 0.2019], ["O", "4e", 0.4211, 0.6027, 0.8562], ["O", "4e", 0.4524, 0.1029, 0.0901], ["O", "4e", 0.4928, 0.2387, 0.3205]]}}, "notes_on_the_results": {"notes": ["Through its 7 O, Ca1 shares a face with 1 Ca, edges with 4 Ca and 2 Si, and corners with 4 Ca and 3 Si. Through its 7 O, Ca2 shares a face with 1 Ca, edges with 3 Ca and 2 Si, and corners with 5 Ca and 4 Si. Through its 7 O, Ca3 shares edges with 5 Ca and 3 Si, and corners with 5 Ca and 2 Si. Through its 4 O, Si1 shares edges with 4 Ca, and corners with 4 Ca and 1 Si (Si–O–Si 136°). Through its 4 O, Si2 shares edges with 3 Ca, and corners with 5 Ca and 1 Si (Si–O–Si 136°).", "Another structure of this formula, a measured one (COD 9016100) in space group Ima2, lies 4 meV per atom below the crystal, which counts as a tie, and has nearly the same volume.", "The relaxed crystal is itself among the listed phases, one from the Materials Project, and the Materials Project or the COD lists a sample in its space group.", "No moments survive from a start with parallel spins.", "The band gap is direct, at Γ."]}, "run_times": {"relaxation_and_ground_state": ["The learned potential PET-MAD, first guess at the structure, which DFT may not use (48 atoms): 19 s on 4 vCPUs (AMD EPYC).", "r²SCAN single point, 2 runs (48 atoms): 45 s (16 k-points, spin-polarised) and 58 s (60 k-points) on 4 vCPUs (Intel Xeon 6975P-C).", "r²SCAN relaxation (48 atoms, 16 k-points, 5 steps): 43 s on 4 vCPUs (Intel Xeon 6975P-C).", "r²SCAN single point with band energies, 2 runs (48 atoms, 16 k-points): 11 s (bands at 5 k-points) and 35 s (bands at 68 k-points) on 16 vCPUs (AMD EPYC).", "Together these used 23 vCPU-minutes."]}}